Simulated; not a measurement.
{"formula": "SmMoO4Br", "space_group": "P-1", "property": "band gap", "method": {"name": "HSE06, without phonons or spin–orbit coupling", "program": "our DFT code", "known_error": "In our tests on 25 oxides of early transition metals to which it gave 2 to 4 eV, HSE06 missed the measured gap, mostly an edge of absorption, by 0.4 eV on average, and was usually too wide."}, "notes": ["HSE06's band edges were sought on its k-mesh, at points where the ground state's bands lie at or near their edges, and where its own levels pointed to a narrower gap. So a place that symmetry doesn't fix is usually taken from those bands, and is only rough.", "Real 4f levels can lie within the gap, and absorb light below it.", "Coordinates of k are in the reciprocal axes of the conventional cell.", "The remaining notes are on the crystal's structure and ground state.", "Sm is calculated as trivalent, with its 4f electrons held in the core, so their moment and levels are left out. Its PAW file is pslibrary's, regenerated with an added f projector that was set by agreement with VASP.", "Sm's empty 4f level may really lie below the conduction band, and narrow the gap."], "structure": {"cell": {"a": 6.916, "b": 7.337, "c": 11.203, "alpha": 106.56, "beta": 107.13, "gamma": 92.11}, "sites": [["Sm", "2i", 0.1025, 0.3569, 0.2319], ["Sm", "2i", 0.1409, 0.1241, 0.7312], ["Mo", "2i", 0.2353, 0.8176, 0.1341], ["Mo", "2i", 0.2745, 0.5878, 0.6313], ["O", "2i", 0.1105, 0.0229, 0.1816], ["O", "2i", 0.1246, 0.6598, 0.1999], ["O", "2i", 0.1627, 0.794, 0.6991], ["O", "2i", 0.1751, 0.7312, 0.9634], ["O", "2i", 0.1791, 0.5055, 0.4593], ["O", "2i", 0.1923, 0.4253, 0.7032], ["O", "2i", 0.4605, 0.3691, 0.322], ["O", "2i", 0.4994, 0.8663, 0.2068], ["Br", "2i", 0.2444, 0.0252, 0.4839], ["Br", "2i", 0.3041, 0.2846, 0.0194]], "relaxed_in": "r²SCAN", "starting_structure": "a calculated one from the Materials Project"}, "values": {"band_gap_eV": 2.89, "gap_type": "indirect", "valence_top_at": "zone-boundary point k = (0, 0.5, −0.5)", "conduction_bottom_at": "zone-boundary point k = (0.5, 0, −0.5)", "least_direct_gap_eV": 3.25, "least_direct_gap_at": "near k = (0.08, 0.01, −0.25)"}, "ground_state": {"method": "r²SCAN", "program": "our DFT code", "energy_above_hull_meV_per_atom": 0, "band_gap_eV": 2.16, "magnetic_order_without_4f_moments": "none"}, "run_times": {"this_property": ["Our DFT code, HSE06 single point with band energies (28 atoms, 24 k-points, bands at 6 k-points): 5.2 min on 32 vCPUs (AMD EPYC)."]}}